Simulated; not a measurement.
{"formula": "TiAuAl", "space_group": "P6_3/mmc", "property": "phonon-limited electrical resistivity", "method": {"name": "An attempt at harmonic phonons and their coupling to each spin's electrons by linear response in PBEsol, without spin–orbit coupling", "program": "dft", "known_error": "It leaves out magnons and disorder of the spins, and in our tests it gave 0.24 to 0.79 times the measured resistivities of seven magnets that are ordered at 300 K, and Fe's current a polarisation of 21%, against 77% measured in a film (arXiv:2412.20531)."}, "notes": ["It's in PBEsol since the DFT code's linear response in r²SCAN doesn't take magnets.", "The remaining notes are on the crystal's structure and ground state.", "r²SCAN can give a metal moments that are too large, or that the real one lacks, and can choose the wrong order."], "caution": "The crystal's structure or ground state is in some doubt; see the notes after the results.", "structure": {"cell": {"a": 4.406, "c": 5.844}, "sites": [["Ti", "2a", 0, 0, 0], ["Au", "2c", "1/3", "2/3", 0.25], ["Al", "2d", "1/3", "2/3", 0.75]], "relaxed_in": "r²SCAN", "starting_structure": "a calculated one from the Materials Project"}, "values": {"resistivity_300K_microohm_cm": null}, "ground_state": {"method": "r²SCAN", "program": "dft", "energy_above_hull_meV_per_atom": 0, "magnetic_order": "antiferromagnetic"}, "notes_on_the_results": {"notes": ["No value is given. PBEsol loses its moments, so the response would be of another state than the ground state's. Either state may be the real one.", "The remaining notes are on the crystal's structure and ground state.", "A non-collinear magnetic order, of which none was calculated, is likely to be lower."]}, "run_times": {"this_property": ["PBEsol single point, 2 runs (12 atoms): 10 s (48 k-points, spin-polarised) and 27 s (480 k-points) on 4 vCPUs (AMD EPYC).", "PBEsol single point (12 atoms, 480 k-points, spin-polarised): 14 s on 16 vCPUs (AMD EPYC).", "PBEsol relaxation (12 atoms, 200 k-points, 6 steps): 11 s on 16 vCPUs (AMD EPYC).", "Together these used 9.1 vCPU-minutes."]}}